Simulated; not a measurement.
{"formula": "ZrNi5P2", "space_group": "Immm", "property": "plasma frequency and Fermi velocity", "method": {"name": "r²SCAN", "program": "The DFT code and BoltzTraP2 26.3.1", "known_error": "In our tests on 28 metals, its plasma frequencies missed the measured ones by 13% in the median and were mostly too high, most of all in the magnets Fe and FeSn, at 1.7 and 2.6 times the measured."}, "notes": ["BoltzTraP2 interpolated the bands from 998 irreducible k-points. The sums over the Fermi surface are at 300 K, without spin–orbit coupling. The plasma frequency is Drude's, unscreened. All electrons are taken to have one mean free path λ, which isn't calculated. Correlations that make electrons heavier are left out."], "structure": {"cell": {"a": 3.578, "b": 6.382, "c": 8.511}, "sites": [["Zr", "2a", 0, 0, 0], ["Ni", "2d", 0.5, 0, 0.5], ["Ni", "8l", 0, 0.1923, 0.35], ["P", "4j", 0.5, 0, 0.2482]], "relaxed_in": "r²SCAN", "starting_structure": "a calculated one from the Alexandria database"}, "values": {"plasma_frequency_eV": 3.18, "rms_fermi_velocity_1e5_m_per_s": 2.52, "resistivity_times_mean_free_path_1e-16_ohm_m2": 13.4, "lowest_plasma_frequency_eV": 2.95, "highest_plasma_frequency_eV": 3.32, "resistivity_times_mean_free_path_along_best_axis_1e-16_ohm_m2": 12.5, "resistivity_times_mean_free_path_along_worst_axis_1e-16_ohm_m2": 14.3}, "ground_state": {"method": "r²SCAN", "program": "dft", "energy_above_hull_meV_per_atom": 58, "magnetic_order": "none"}, "notes_on_the_results": {"notes": ["The plasma frequency is 3.32 eV along b, 3.26 along c and 2.95 along a, with a root mean square of 3.18. On their own k-mesh, these sums have 0.74 states per eV and atom at the Fermi level.", "The resistivity times λ is 12.5 × 10⁻¹⁶ Ω m² along b, 13.5 along c and 14.3 along a, with a harmonic mean of 13.4."]}, "run_times": {"this_property": ["r²SCAN single point with band energies (8 atoms, 576 k-points, bands at 144 k-points): 14 s on 4 vCPUs (AMD EPYC).", "r²SCAN single point with band energies, 4 runs (8 atoms, 576 k-points): from 7 s (bands at 320 k-points) to 12 s (bands at 998 k-points) on 16 vCPUs (AMD EPYC), summing to 38 s.", "BoltzTraP2, band interpolation and Boltzmann transport, 3 runs (8 atoms, 6 bands): from 4 s (144 irreducible k-points) to 7 s (998 irreducible k-points) on 4 vCPUs (AMD EPYC), summing to 15 s.", "Together these used 12 vCPU-minutes."]}}